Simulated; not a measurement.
{"formula": "Pt2RhAl", "space_group": "Fmmm", "property": "optical response and colour of a metal", "method": {"name": "r²SCAN", "program": "dft", "known_error": "In our tests on 21 metals, its reflectance near 633 nm missed the measured one by 4 percentage points in the median, but by 19 to 28 in copper, TiN and AuAl₂, and in an earlier test by 38 in VN."}, "notes": ["The spectrum is that of independent particles, without local fields or spin–orbit coupling. The free electrons' damping isn't calculated, but taken as 0.1 eV. The transitions between bands are smeared by 0.1 eV, and their lifetimes, which would smooth peaks and dips, are left out.", "A reflectance is a flat surface's at normal incidence, and the colour is that of its mirror reflection in daylight. They and ε are means over polarisations. The film is free-standing and has that mean ε, and the sunlight is AM1.5G. The sphere is far smaller than the wavelength, and a value for a range is a mean over photon energy. The dip is the lowest clear local minimum from 390 to 750 nm, and its place is only rough.", "The lowest plasmon is taken as the first energy at which ε₁ rises through zero with an ε₂ under 2, or under 5 if that zero is sharp. The strongest peak of energy loss can lie far higher. Over 8 eV ε₁ often grazes zero, so the plasmon can be many eV wide, and another zero could have counted. Its energy hasn't been tested against measurement."], "structure": {"cell": {"a": 7.433, "b": 7.668, "c": 8.078}, "sites": [["Pt", "8f", 0.25, 0.25, 0.25], ["Pt", "8h", 0, 0.1973, 0], ["Rh", "8g", 0.3076, 0, 0], ["Al", "8i", 0, 0, 0.2484]], "relaxed_in": "r²SCAN", "starting_structure": "a calculated one from the Alexandria database"}, "values": {"unscreened_plasma_energy_of_free_electrons_eV": 3.64, "least_unscreened_plasma_energy_over_polarisations_eV": 3.4, "polarisation_of_plasmon_and_onset": "along c", "lowest_plasmon_eV": 18.67, "interband_onset_eV": null, "reflectance_percent": {"450 nm": 64, "550 nm": 61, "633 nm": 58, "650 nm": 58}, "permittivity_at_633_nm": {"ε1": 1.5, "ε2": 28}, "dip_in_reflectance": {"wavelength_nm": 690, "reflectance_percent": 58}, "interband_ε2": {"0.5 eV": 91, "0.75 eV": 78, "1 eV": 51, "1.25 eV": 39, "1.5 eV": 32, "2 eV": 28, "3 eV": 16, "5 eV": 6.1}, "colour_CIELAB": {"L*": 82, "a*": 0, "b*": -2, "C*": 2}, "sunlight_absorbed_by_an_opaque_piece_percent": 36, "daylight_through_a_10_nm_film_percent": 15, "width_of_hyperbolic_range_eV": 0.0, "absorption_of_a_small_sphere_in_water_um2_per_um3": {"400 to 700 nm": 11, "700 to 1350 nm": 4.2}, "mean_interband_ε2_from_800_to_2500_nm": 57}, "ground_state": {"method": "r²SCAN", "program": "dft", "energy_above_hull_meV_per_atom": 9, "magnetic_order": "none"}, "notes_on_the_results": {"notes": ["The free electrons' plasma energy is 3.64 eV (3.6 along a, 3.4 along b and 3.9 along c). The plasmon is given for light polarised along c, where the crystal conducts best. That polarisation's ε₁ first rises through zero at 0.42 eV, but with an ε₂ of 113 that is too damped to count as a plasmon. The lowest zero that is sharp, or has little loss, is the plasmon at 18.67 eV.", "For light polarised along c, the ε₂ of the transitions between bands is already over 1 at 0.3 eV, the lowest energy that is looked at, so no onset is given. A clear window, in which it stays under 1 just above the plasmon, is looked for only where the plasmon lies under 5 eV.", "At 633 nm, by axis, ε is −1.8 + 29i along a, −1.6 + 27i along b and 7.8 + 27i along c. Depending on the polarisation, it reflects 61% along a, 59% along b and 55% along c, a contrast of 6 points.", "The absorption of a small sphere of it in water has no strong, clear peak between 0.5 and 5 eV, but rises to 77 μm² per μm³ by 5 eV. The sphere's plasmon needs ε₁ near −3.5 and a small ε₂.", "From 1.61 eV to 2.19 eV, ε₁ is negative for one polarisation and positive for another, and that is the widest of several such stretches. But to count as hyperbolic it has to be larger in size than ε₂ in both, and no such range is 0.05 eV wide. Within that stretch it comes nearest at 1.72 eV, where ε is −4.0 + 28i along a, −0.52 + 28i along b and 3.2 + 23i along c."]}, "run_times": {"this_property": ["r²SCAN single point with independent-particle optics (8 atoms, 8×8×8 k-mesh, 124 bands, k·p interpolation between the k-points): 87 s on 4 vCPUs (AMD EPYC)."]}}